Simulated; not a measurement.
{"material": "amorphous Si₀.₈Ga₀.₂O₁.₉ on InAs", "family": "amorphous insulators on silicon, germanium and other cubic channels", "design": {"channel": "InAs", "host": "Si", "guest": "Ga", "share": 0.2, "nitrogen": 0}, "what": "one cell of amorphous Si₀.₈Ga₀.₂O₁.₉", "formula": "Ga8O76Si32", "method": "Quenched from the melt with the learned potential PET-MAD, which also gave the vibrations, and relaxed with its cell in r²SCAN (our DFT code). The gap with vibrations is from one snapshot, so its difference from the gap at rest is noisy. A gap is at Γ. It passes over one filled level for every 20 anions, and up to as many empty ones that are spread over fewer than ten atoms. The optical permittivity is from r²SCAN in VASP.", "check_against_measurements": {"summary": "This method failed its check, against internal photoemission from one group on 12 channels and photoemission from seven groups on silicon. Between channels, a change in the insulator's conduction edge over the channel's valence edge was 0.68 eV off (root mean square), where 0.5 was allowed and predicting no change gives 0.70. A change of insulator was 0.69 eV off for electrons, against 0.64, and 0.87 for holes, against 0.92. Without silica, both were about twice as far off as predicting no change. Against internal photoemission, the conduction edges of insulators other than silica lay 0.5 eV too low on silicon, on average, and 0.5 eV too high on germanium. Barriers for holes were 0.7 eV too high on average, and Al₂O₃'s and HfO₂'s on silicon 0.9 to 2.3 eV too high. Nine of the alloy channels weren't compared, SiGe among them. The channel's gap, which the barrier for electrons subtracts, is unchecked, as are the density, the permittivity and the bonds.", "properties": {}}, "caveats": ["By our own rule, a cell is partly crystallised if its cations' strongest Bragg peak is over half a perfect crystal's. Glassy ones have 0.15 to 0.4 of it, and some lie between.", "The hybrid's gaps of these glasses can miss those of real films by about 2 eV either way. Silica's is 9.9 eV against a measured 8.9 (Afanas'ev and Stesmans, 2000)."], "quench_ps": 13.8, "partly_crystallised": false, "density_g_cm3": 2.584, "optical_permittivity_zz": 2.218, "gap_ev": {"r2scan": 4.458, "hse06": 5.68, "dielectric_dependent_pbe0": 8.612, "dielectric_dependent_pbe0_with_vibrations": 8.118}, "cations": {"Ga": {"anions_around": 4.125, "median_bond_angstrom": 1.822}, "Si": {"anions_around": 4.0, "median_bond_angstrom": 1.623}}, "largest_force_left_ev_angstrom": 0.057, "structure_from_learned_potential": {"lattice_angstrom": [[11.957, 0.0, 0.0], [0.0, 11.957, 0.0], [0.0, 0.0, 11.957]], "sites_fractional": [["O", 0.7076, 0.1123, 0.677], ["Si", 0.8307, 0.3018, 0.822], ["O", 0.3574, 0.0051, 0.5994], ["Si", 0.0558, 0.2303, 0.8915], ["Si", 0.2675, 0.8007, 0.2477], ["O", 0.3089, 0.4569, 0.008], ["O", 0.566, 0.5891, 0.6558], ["Si", 0.5076, 0.3291, 0.3484], ["Ga", 0.339, 0.8715, 0.9712], ["O", 0.1336, 0.3368, 0.9288], ["O", 0.9318, 0.0882, 0.6223], ["O", 0.9393, 0.6161, 0.0998], ["O", 0.2295, 0.5957, 0.3979], ["O", 0.3196, 0.7078, 0.9603], ["Si", 0.2627, 0.3361, 0.9639], ["O", 0.8349, 0.5208, 0.2754], ["O", 0.8043, 0.8862, 0.7951], ["Si", 0.7122, 0.1969, 0.3702], ["O", 0.1064, 0.1267, 0.9606], ["O", 0.2279, 0.9493, 0.9066], ["O", 0.245, 0.4729, 0.2083], ["Si", 0.274, 0.2919, 0.4031], ["O", 0.6886, 0.7617, 0.5715], ["Si", 0.5691, 0.5864, 0.1476], ["O", 0.1518, 0.0997, 0.1911], ["O", 0.8334, 0.4366, 0.8166], ["Si", 0.6834, 0.6292, 0.5989], ["Ga", 0.3548, 0.8629, 0.6418], ["O", 0.0684, 0.2177, 0.7585], ["Si", 0.173, 0.5021, 0.3193], ["O", 0.363, 0.7822, 0.3456], ["Ga", 0.732, 0.4227, 0.237], ["Si", 0.3973, 0.7261, 0.4607], ["O", 0.7685, 0.6499, 0.9571], ["O", 0.2005, 0.4681, 0.6156], ["Si", 0.6478, 0.1404, 0.7974], ["O", 0.2858, 0.2592, 0.077], ["O", 0.3954, 0.3541, 0.4211], ["O", 0.4757, 0.8146, 0.5402], ["O", 0.1702, 0.8765, 0.2948], ["Si", 0.2846, 0.119, 0.5977], ["O", 0.7068, 0.0773, 0.3084], ["Si", 0.8166, 0.1629, 0.6136], ["O", 0.6488, 0.4804, 0.1251], ["Si", 0.2674, 0.1598, 0.1771], ["O", 0.3432, 0.2191, 0.6702], ["Si", 0.8711, 0.7082, 0.0261], ["Si", 0.9361, 0.599, 0.2374], ["O", 0.0006, 0.8101, 0.7286], ["O", 0.3792, 0.5861, 0.7778], ["O", 0.8249, 0.8034, 0.1106], ["O", 0.5819, 0.2305, 0.4014], ["Si", 0.5858, 0.5741, 0.3871], ["Si", 0.4432, 0.9659, 0.1465], ["O", 0.3439, 0.8676, 0.152], ["O", 0.9251, 0.259, 0.9103], ["O", 0.0569, 0.253, 0.5469], ["O", 0.7157, 0.2404, 0.8603], ["O", 0.7614, 0.2851, 0.2821], ["Si", 0.9327, 0.8619, 0.8322], ["O", 0.4376, 0.5471, 0.1489], ["O", 0.1599, 0.076, 0.6319], ["O", 0.1727, 0.3852, 0.3986], ["O", 0.9434, 0.7711, 0.9318], ["O", 0.6203, 0.791, 0.8662], ["O", 0.6016, 0.915, 0.686], ["O", 0.0489, 0.5372, 0.2817], ["O", 0.5992, 0.6406, 0.2706], ["O", 0.2276, 0.6926, 0.1787], ["Si", 0.5033, 0.5317, 0.7618], ["Si", 0.0579, 0.6889, 0.7191], ["Si", 0.4245, 0.2754, 0.7628], ["O", 0.588, 0.4418, 0.3536], ["O", 0.4827, 0.3163, 0.2167], ["O", 0.7847, 0.5969, 0.6778], ["O", 0.5429, 0.9477, 0.2368], ["O", 0.3461, 0.2893, 0.8714], ["O", 0.302, 0.7272, 0.5603], ["Ga", 0.1981, 0.6027, 0.5461], ["Si", 0.6384, 0.6736, 0.9333], ["Si", 0.6511, 0.9562, 0.3218], ["Si", 0.8603, 0.836, 0.2392], ["O", 0.47, 0.6144, 0.4449], ["O", 0.9402, 0.4561, 0.6135], ["O", 0.0726, 0.6713, 0.5881], ["O", 0.0824, 0.9204, 0.0632], ["O", 0.3637, 0.8098, 0.7826], ["O", 0.7397, 0.8587, 0.299], ["O", 0.9204, 0.7238, 0.2899], ["O", 0.9367, 0.9448, 0.2532], ["O", 0.2818, 0.2494, 0.2766], ["O", 0.6875, 0.5778, 0.4742], ["O", 0.5796, 0.5682, 0.8686], ["Si", 0.8868, 0.5174, 0.7198], ["Ga", 0.0743, 0.3955, 0.5865], ["Ga", 0.0796, 0.9641, 0.2079], ["Si", 0.6042, 0.8648, 0.5611], ["O", 0.3785, 0.0825, 0.1712], ["O", 0.6478, 0.0222, 0.8648], ["O", 0.5218, 0.1845, 0.7826], ["O", 0.8481, 0.2692, 0.6913], ["O", 0.1796, 0.683, 0.7841], ["O", 0.5765, 0.6838, 0.0541], ["O", 0.483, 0.3983, 0.7407], ["Si", 0.1057, 0.9892, 0.9523], ["Ga", 0.3667, 0.3926, 0.1596], ["O", 0.4658, 0.9468, 0.0138], ["O", 0.9806, 0.5947, 0.7792], ["Ga", 0.3011, 0.5993, 0.0872], ["Si", 0.3073, 0.6907, 0.8222], ["Si", 0.0501, 0.1555, 0.6389], ["Si", 0.6703, 0.9021, 0.8054], ["O", 0.7834, 0.1899, 0.486], ["O", 0.2691, 0.1807, 0.4775], ["O", 0.0003, 0.9735, 0.8656], ["O", 0.6199, 0.9455, 0.4557]]}, "structure_after_r2scan": {"lattice_angstrom": [[11.974, 0.008, -0.448], [0.008, 11.915, 0.333], [-0.448, 0.333, 12.062]], "sites_fractional": [["O", 0.6955, 0.1213, 0.6825], ["Si", 0.8342, 0.2949, 0.8252], ["O", 0.3479, 0.002, 0.6242], ["Si", 0.0691, 0.2356, 0.8734], ["Si", 0.2648, 0.8058, 0.2302], ["O", 0.2987, 0.4731, 0.01], ["O", 0.564, 0.5865, 0.6647], ["Si", 0.5091, 0.3263, 0.3489], ["Ga", 0.3527, 0.8789, 0.9279], ["O", 0.1388, 0.3451, 0.9129], ["O", 0.9224, 0.0913, 0.6415], ["O", 0.9431, 0.618, 0.1118], ["O", 0.2434, 0.5811, 0.4186], ["O", 0.3304, 0.7125, 0.9518], ["Si", 0.2646, 0.3488, 0.9668], ["O", 0.8454, 0.5249, 0.2891], ["O", 0.804, 0.8807, 0.789], ["Si", 0.7133, 0.1938, 0.3706], ["O", 0.134, 0.1263, 0.9263], ["O", 0.2219, 0.9372, 0.8754], ["O", 0.2527, 0.484, 0.2199], ["Si", 0.2829, 0.2777, 0.4058], ["O", 0.6833, 0.7599, 0.5765], ["Si", 0.5688, 0.5986, 0.1533], ["O", 0.1399, 0.1186, 0.1713], ["O", 0.8423, 0.4297, 0.8282], ["Si", 0.6776, 0.6279, 0.6082], ["Ga", 0.3658, 0.853, 0.625], ["O", 0.067, 0.2461, 0.7375], ["Si", 0.1824, 0.495, 0.3262], ["O", 0.3456, 0.7606, 0.3391], ["Ga", 0.7367, 0.4317, 0.2511], ["Si", 0.3514, 0.6731, 0.4417], ["O", 0.7705, 0.6482, 0.9612], ["O", 0.1883, 0.453, 0.6215], ["Si", 0.6478, 0.1374, 0.8048], ["O", 0.2779, 0.2789, 0.0891], ["O", 0.4033, 0.343, 0.423], ["O", 0.4709, 0.8195, 0.5335], ["O", 0.1778, 0.8881, 0.2756], ["Si", 0.2782, 0.1166, 0.6206], ["O", 0.7168, 0.078, 0.3094], ["Si", 0.8058, 0.1657, 0.6234], ["O", 0.6464, 0.4917, 0.1382], ["Si", 0.2639, 0.163, 0.1747], ["O", 0.3312, 0.2137, 0.7004], ["Si", 0.874, 0.7096, 0.0286], ["Si", 0.9427, 0.6052, 0.2483], ["O", 0.9986, 0.8086, 0.7317], ["O", 0.3791, 0.5829, 0.7775], ["O", 0.8255, 0.8052, 0.1024], ["O", 0.5828, 0.2194, 0.3936], ["Si", 0.5795, 0.5694, 0.3939], ["Si", 0.4384, 0.9682, 0.1332], ["O", 0.3564, 0.8611, 0.1503], ["O", 0.9405, 0.2413, 0.9016], ["O", 0.0336, 0.2538, 0.5339], ["O", 0.7253, 0.2304, 0.8682], ["O", 0.7617, 0.2894, 0.2897], ["Si", 0.9339, 0.8595, 0.8301], ["O", 0.4359, 0.5634, 0.1462], ["O", 0.1501, 0.08, 0.6446], ["O", 0.1842, 0.3726, 0.393], ["O", 0.9476, 0.7694, 0.9359], ["O", 0.6187, 0.7871, 0.8568], ["O", 0.6056, 0.9203, 0.6731], ["O", 0.0602, 0.5468, 0.2996], ["O", 0.5947, 0.6437, 0.2793], ["O", 0.2151, 0.7019, 0.1604], ["Si", 0.5035, 0.5292, 0.7687], ["Si", 0.0557, 0.6889, 0.7206], ["Si", 0.422, 0.2752, 0.783], ["O", 0.59, 0.4385, 0.3605], ["O", 0.4761, 0.3249, 0.2177], ["O", 0.7837, 0.597, 0.6908], ["O", 0.5477, 0.9605, 0.2215], ["O", 0.357, 0.3002, 0.8927], ["O", 0.3019, 0.7084, 0.5606], ["Ga", 0.1868, 0.5946, 0.5679], ["Si", 0.639, 0.6728, 0.9363], ["Si", 0.6566, 0.9573, 0.3125], ["Si", 0.8634, 0.8426, 0.2288], ["O", 0.4619, 0.5959, 0.4442], ["O", 0.9348, 0.4592, 0.6276], ["O", 0.065, 0.6733, 0.5904], ["O", 0.1066, 0.9301, 0.0508], ["O", 0.3698, 0.8077, 0.7757], ["O", 0.7466, 0.8646, 0.2853], ["O", 0.9273, 0.7312, 0.2902], ["O", 0.9402, 0.9518, 0.2282], ["O", 0.2929, 0.2169, 0.2924], ["O", 0.6795, 0.5732, 0.4889], ["O", 0.5781, 0.5647, 0.8796], ["Si", 0.8883, 0.516, 0.7317], ["Ga", 0.0579, 0.3809, 0.6079], ["Ga", 0.08, 0.9772, 0.1869], ["Si", 0.5975, 0.8637, 0.5528], ["O", 0.3651, 0.0802, 0.1498], ["O", 0.652, 0.0111, 0.8623], ["O", 0.5218, 0.1843, 0.8032], ["O", 0.8364, 0.2749, 0.6933], ["O", 0.1843, 0.6789, 0.7791], ["O", 0.5827, 0.6923, 0.053], ["O", 0.4807, 0.3964, 0.75], ["Si", 0.1164, 0.9889, 0.9316], ["Ga", 0.3658, 0.4128, 0.1587], ["O", 0.4598, 0.956, 0.0021], ["O", 0.9874, 0.5922, 0.7868], ["Ga", 0.2989, 0.6204, 0.0787], ["Si", 0.3136, 0.6883, 0.8181], ["Si", 0.0401, 0.1585, 0.6334], ["Si", 0.6715, 0.8985, 0.7958], ["O", 0.7791, 0.1871, 0.4927], ["O", 0.2689, 0.1815, 0.4995], ["O", 0.9976, 0.975, 0.8574], ["O", 0.6241, 0.9358, 0.4412]]}, "run_times": ["r²SCAN and HSE06 on the channel's crystal in our DFT code (8 atoms): 52 s on 16 vCPUs (AMD EPYC).", "melt, quench and vibrations of the glass with PET-MAD, 6 runs (116 atoms): 928 to 2,333 s each on 4 vCPUs (AMD EPYC, Intel Xeon).", "r²SCAN relaxation of the glass in our DFT code, 6 runs (116 atoms): 116 to 770 s each on 16 vCPUs (AMD EPYC, Intel Xeon).", "levels of the glass in our DFT code, once with HSE06 and twice with dielectric-dependent PBE0, 6 runs (116 atoms): 387 to 1,150 s each on 16 vCPUs (AMD EPYC, Intel Xeon).", "melt and quench of the insulator on the channel with PET-MAD, 10 runs (274 atoms): 625 to 1,544 s each on 16 vCPUs (AMD EPYC, Intel Xeon).", "r²SCAN relaxation of the stack in our DFT code, 10 runs (274 atoms): 348 to 526 s each on 16 vCPUs (AMD EPYC, Intel Xeon)."]}